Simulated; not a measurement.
{"formula": "VSe2", "space_group": "P-3m1", "property": "relaxed structure and ground state", "method": {"name": "LDA", "program": "dft", "in_general": "The crystal is relaxed with density functional theory in a plane-wave PAW code, using LDA, the local density approximation, with spin. DFT starts from a learned potential's guess (PET-MAD or PET-OMat) where that lies near the starting structure, and from the starting structure too where the guess goes far. A few collinear magnetic orders are tried wherever a moment survives, and the relaxation keeps the starting symmetry unless such an order lowers it. All this is at 0 K, for perfectly ordered crystals, without zero-point energy, spin–orbit coupling, a Hubbard U or long-range dispersion forces.", "caveats": ["Its PAW files were made for PBE, and in tests two programs' LDA formation energies typically differed by 0.01 eV per atom, and by 0.02 in oxides."]}, "values": {"volume_Å3_per_atom": 18.14, "density_g_per_cm3": 6.38, "formation_energy_eV_per_atom": -0.735, "band_gap_eV": 0.0, "magnetic_order": "none"}, "structure": {"cell": {"a": 3.253, "c": 5.937}, "sites": [["V", "1a", 0, 0, 0], ["Se", "2d", "1/3", "2/3", 0.2619]], "relaxed_in": "LDA", "starting_structure": "a calculated one from the Materials Project", "before_relaxation": {"space_group": "P-3m1", "cell": {"a": 3.426, "c": 6.35}, "sites": [["V", "1a", 0, 0, 0], ["Se", "2d", "1/3", "2/3", 0.2413]]}}, "notes_on_the_results": {"notes": ["Relaxed VSe₂: space group P-3m1, 3 atoms in the primitive cell, 18.14 Å³ per atom, 6.38 g/cm³", "Neighbours: V has 6 Se at 2.44 Å and 6 V at 3.25 Å [VSe₆ octahedron, angles 84 to 96°]. Se has 3 V at 2.44 Å.", "The strongest bonds, judged by their lengths, form layers, and the shortest contact between those is Se–Se at 3.39 Å.", "DFT ends in this structure both from the starting structure and from a learned potential's guess.", "Formation energy: −0.735 eV per atom, from bcc V (space group Im-3m) and trigonal Se (space group P3_121).", "Magnetism: no moments.", "This is the lowest state found from five collinear starts. On the structure relaxed from parallel spins, rougher runs with fewer k-points give the states these energies in meV per V: parallel (0.2 μB on V), −0.7; no moments, 0. With each relaxed and with the full k-points, none of them keeps its moments.", "Band gap (LDA): none, so it is a metal. The density of states at the Fermi level, averaged over about 0.1 eV, is 0.78 per eV per atom."]}, "run_times": {"this_calculation": ["LDA single point, 10 runs: from 3 s (3 atoms, 726 k-points, light settings) to 9 s (6 atoms, 432 k-points, spin-polarised, light settings) on 4 vCPUs, summing to 49 s.", "LDA relaxation, 7 runs (3 atoms): from 5 s (375 k-points, 6 steps) to 16 s (4,400 k-points, 5 steps) on 4 vCPUs (AMD EPYC), summing to 73 s.", "LDA relaxation, 2 runs (3 atoms, 4,400 k-points, spin-polarised, 5 steps): 11 to 20 s each on 16 vCPUs.", "LDA single point with band energies (3 atoms, 972 k-points, bands at 452 k-points): 6 s on 4 vCPUs (AMD EPYC).", "Together these used 17 vCPU-minutes."]}}